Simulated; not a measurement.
{"material": "Cd₀.₁₈₇₅Mg₀.₈₁₂₅S₀.₆₈₇₅Se₀.₃₁₂₅/GaAs on GaAs(110)", "family": "junctions between semiconductors of different families", "design": {"substrate": "GaAs", "face": "110", "first": "Cd0.1875Mg0.8125S0.6875Se0.3125", "second": "GaAs"}, "junction": "Cd₀.₁₈₇₅Mg₀.₈₁₂₅S₀.₆₈₇₅Se₀.₃₁₂₅/GaAs on GaAs(110)", "substrate": "GaAs", "face": "110", "method": "VASP. Each layer is strained to the substrate's lattice and relaxed in r²SCAN+rVV10. Its band edges are HSE06's, plus the shift that spin–orbit coupling gives the valence edge in r²SCAN. A superlattice of the two, relaxed in r²SCAN, lines them up. An alloy's conduction edge is the centre of its lowest unfolded valley. Its valence edge comes from the centre of its cell's three top levels, split again by the standard three-band formula, with its parents' calculated splitting under this strain and the cell's own strength of spin–orbit coupling.", "check_against_measurements": {"summary": "Against 14 measured junctions between families, the barrier for holes missed by 0.38 eV on average and by up to 0.75. Ten have germanium or its tin alloy as one side, six of them from one laboratory, and all ten steps came out too large in size. Only two join a III–V to a II–VI, and both came out about 0.2 eV too small. The other two, with silicon and copper chloride, came out 0.6 eV too small, and silicon-rich layers were left out of these rules after that was seen. Ten were measured on (001), where the offset depends on the interface's make-up, and all were calculated on (110). Barriers for electrons missed by 0.34 on average, their changes were no better than predicting none, and the gaps weren't scored.", "properties": {"barrier for holes": {"bar": "missed, with values 0.38 eV off on average against a bar of 0.34, though its error in a change is 0.17 where predicting no change has 0.49", "least_change_taken_as_resolved": "0.65 eV"}}, "failed": {"barrier for electrons": "an error in a change of 0.34 eV, against a bar of 0.17 and 0.33 for predicting no change"}}, "limits": "The atoms are at rest and the interfaces abrupt. Each layer is taken as coherent and uniform, whether or not it could be grown so. This method's gaps are mostly too small, by up to about 0.3 eV in cubic III–V compounds, 0.5 in cubic II–VI ones and 0.9 in ZnO, so it can close a narrow gap that is really open. Real interfaces between families mix and dope each other, which is left out. Against the centre of the top levels in cells of 256 atoms, in r²SCAN without spin–orbit coupling, an alloy's valence edge was mostly within 0.04 eV, but up to 0.12 too low in alloys of very unlike anions, whose highest, partly localised level lay up to 0.18 above it. The small cell also mixes the valleys, so the conduction edge can lie 0.3 eV above the cell's lowest level, and is then uncertain by about 0.1.", "definition": "A barrier is the step in energy that a carrier meets in passing from the first layer into the second, as the mean of the superlattice's two interfaces. For electrons it is the second layer's conduction edge less the first's, and for holes the first layer's valence edge less the second's.", "barriers_eV": {"HSE06": {"electrons": -0.196, "holes": -1.881}, "HSE06 with spin–orbit coupling": {"electrons": -0.196, "holes": -1.941}}, "alignment_as_calculated": "of type I, with both carriers in the second layer, though its smaller barrier is near enough to zero for the method's error to change the type", "first_layer": {"material": "Cd0.1875Mg0.8125S0.6875Se0.3125", "cell": "one special quasirandom structure of 32 atoms", "unstrained_a_by_Vegards_law_A": 5.775, "mean_strain_in_plane_percent": -2.15, "strain_along_growth_axis_percent": 2.05, "mean_tensile_stress_in_plane_GPa": -1.9, "mean_bond_lengths_A": {"Cd–S": 2.53, "Cd–Se": 2.61, "Mg–S": 2.439, "Mg–Se": 2.532}, "band_gap_eV": {"HSE06": 3.489, "HSE06 with spin–orbit coupling": 3.441}, "HSE06_valleys_above_conduction_edge_eV": {"Γ": [0.0], "X": [0.82, 0.81, 0.71], "Δ": [0.99, 0.99, 0.91], "L": [1.82, 1.8, 1.62, 1.61]}, "splitting_of_top_two_valence_bands_from_its_parents_under_this_strain_eV": 0.115, "small_cells_own_highest_level_above_the_valence_edge_eV": -0.031, "structure_before_relaxing": {"cell_A": [[7.992, 0.0, 0.0], [0.0, 11.302, 0.0], [0.0, 0.0, 8.274]], "symbols": ["Cd", "S", "Mg", "S", "Mg", "Se", "Mg", "S", "Cd", "S", "Cd", "Se", "Mg", "S", "Mg", "Se", "Mg", "S", "Mg", "S", "Mg", "S", "Mg", "S", "Mg", "S", "Mg", "S", "Mg", "Se", "Mg", "Se"], "positions_A": [[0.0, 0.0, 1.034], [0.0, 1.413, 3.103], [1.998, 2.826, 3.103], [1.998, 4.238, 1.034], [0.0, 0.0, 5.171], [0.0, 1.413, 7.24], [1.998, 2.826, 7.24], [1.998, 4.238, 5.171], [0.0, 5.651, 1.034], [0.0, 7.064, 3.103], [1.998, 8.476, 3.103], [1.998, 9.889, 1.034], [0.0, 5.651, 5.171], [0.0, 7.064, 7.24], [1.998, 8.476, 7.24], [1.998, 9.889, 5.171], [3.996, 0.0, 1.034], [3.996, 1.413, 3.103], [5.994, 2.826, 3.103], [5.994, 4.238, 1.034], [3.996, 0.0, 5.171], [3.996, 1.413, 7.24], [5.994, 2.826, 7.24], [5.994, 4.238, 5.171], [3.996, 5.651, 1.034], [3.996, 7.064, 3.103], [5.994, 8.476, 3.103], [5.994, 9.889, 1.034], [3.996, 5.651, 5.171], [3.996, 7.064, 7.24], [5.994, 8.476, 7.24], [5.994, 9.889, 5.171]]}, "structure_after_relaxing": {"cell_A": [[7.992, 0.0, 0.0], [0.0, 11.302, 0.0], [0.0, 0.0, 8.335]], "symbols": ["Cd", "S", "Mg", "S", "Mg", "Se", "Mg", "S", "Cd", "S", "Cd", "Se", "Mg", "S", "Mg", "Se", "Mg", "S", "Mg", "S", "Mg", "S", "Mg", "S", "Mg", "S", "Mg", "S", "Mg", "Se", "Mg", "Se"], "positions_A": [[-0.061, 0.067, 1.094], [-0.004, 1.499, 3.174], [2.004, 2.858, 3.134], [2.042, 4.158, 1.067], [-0.007, 0.089, 5.144], [-0.019, 1.508, 7.242], [2.061, 2.93, 7.29], [1.998, 4.217, 5.188], [-0.013, 5.633, 1.033], [-0.06, 6.984, 3.175], [2.037, 8.393, 3.151], [2.071, 9.876, 1.005], [-0.005, 5.626, 5.209], [-0.037, 7.017, 7.238], [1.944, 8.403, 7.293], [2.022, 9.92, 5.268], [4.075, 0.13, 1.041], [4.003, 1.447, 3.12], [5.989, 2.863, 3.134], [5.939, 4.136, 1.055], [4.013, 0.171, 5.213], [4.0, 1.459, 7.3], [5.91, 2.949, 7.265], [5.996, 4.21, 5.179], [3.998, 5.577, 1.105], [4.087, 6.922, 3.12], [5.989, 8.444, 3.073], [5.923, 9.832, 1.061], [4.003, 5.591, 5.148], [4.009, 6.947, 7.301], [6.021, 8.501, 7.347], [5.976, 9.869, 5.189]]}}, "second_layer": {"material": "GaAs", "cell": "four atoms", "unstrained_a_by_Vegards_law_A": 5.651, "mean_strain_in_plane_percent": 0.0, "strain_along_growth_axis_percent": -0.0, "mean_tensile_stress_in_plane_GPa": -0.0, "mean_bond_lengths_A": {"Ga–As": 2.447}, "band_gap_eV": {"HSE06": 1.412, "HSE06 with spin–orbit coupling": 1.304}, "HSE06_valleys_above_conduction_edge_eV": {"Γ": [-0.0], "L": [0.35, 0.35, 0.35, 0.35], "Δ": [0.62, 0.62, 0.62], "X": [0.65, 0.65, 0.65]}, "r2SCAN_splitting_of_top_two_valence_bands_eV": 0.0, "structure_before_relaxing": {"cell_A": [[3.996, 0.0, 0.0], [0.0, 5.651, 0.0], [0.0, 0.0, 3.996]], "symbols": ["Ga", "As", "Ga", "As"], "positions_A": [[0.0, 0.0, 0.999], [0.0, 1.413, 2.997], [1.998, 2.826, 2.997], [1.998, 4.238, 0.999]]}, "structure_after_relaxing": {"cell_A": [[3.996, 0.0, 0.0], [0.0, 5.651, 0.0], [0.0, 0.0, 3.996]], "symbols": ["Ga", "As", "Ga", "As"], "positions_A": [[0.0, 0.0, 0.999], [0.0, 1.413, 2.997], [1.998, 2.826, 2.997], [1.998, 4.238, 0.999]]}}, "superlattice_before_relaxing": {"cell_A": [[7.992, 0.0, 0.0], [0.0, 11.302, 0.0], [0.0, 0.0, 32.653]], "symbols": ["Cd", "S", "Mg", "S", "Mg", "Se", "Mg", "S", "Cd", "S", "Cd", "Se", "Mg", "S", "Mg", "Se", "Mg", "S", "Mg", "S", "Mg", "S", "Mg", "S", "Mg", "S", "Mg", "S", "Mg", "Se", "Mg", "Se", "Cd", "S", "Mg", "S", "Mg", "Se", "Mg", "S", "Cd", "S", "Cd", "Se", "Mg", "S", "Mg", "Se", "Mg", "S", "Mg", "S", "Mg", "S", "Mg", "S", "Mg", "S", "Mg", "S", "Mg", "Se", "Mg", "Se", "Ga", "As", "Ga", "As", "Ga", "As", "Ga", "As", "Ga", "As", "Ga", "As", "Ga", "As", "Ga", "As", "Ga", "As", "Ga", "As", "Ga", "As", "Ga", "As", "Ga", "As", "Ga", "As", "Ga", "As", "Ga", "As", "Ga", "As", "Ga", "As", "Ga", "As", "Ga", "As", "Ga", "As", "Ga", "As", "Ga", "As", "Ga", "As", "Ga", "As", "Ga", "As", "Ga", "As", "Ga", "As", "Ga", "As", "Ga", "As", "Ga", "As", "Ga", "As"], "positions_A": [[7.931, 0.067, 1.094], [7.987, 1.499, 3.174], [2.004, 2.858, 3.134], [2.042, 4.158, 1.067], [7.985, 0.089, 5.144], [7.972, 1.508, 7.242], [2.061, 2.93, 7.29], [1.998, 4.217, 5.188], [7.978, 5.633, 1.033], [7.932, 6.984, 3.175], [2.037, 8.393, 3.151], [2.071, 9.876, 1.005], [7.987, 5.626, 5.209], [7.955, 7.017, 7.238], [1.944, 8.403, 7.293], [2.022, 9.92, 5.268], [4.075, 0.13, 1.041], [4.003, 1.447, 3.12], [5.989, 2.863, 3.134], [5.939, 4.136, 1.055], [4.013, 0.171, 5.213], [4.0, 1.459, 7.3], [5.91, 2.949, 7.265], [5.996, 4.21, 5.179], [3.998, 5.577, 1.105], [4.087, 6.922, 3.12], [5.989, 8.444, 3.073], [5.923, 9.832, 1.061], [4.003, 5.591, 5.148], [4.009, 6.947, 7.301], [6.021, 8.501, 7.347], [5.976, 9.869, 5.189], [7.931, 0.067, 9.428], [7.987, 1.499, 11.509], [2.004, 2.858, 11.469], [2.042, 4.158, 9.402], [7.985, 0.089, 13.479], [7.972, 1.508, 15.577], [2.061, 2.93, 15.625], [1.998, 4.217, 13.523], [7.978, 5.633, 9.368], [7.932, 6.984, 11.51], [2.037, 8.393, 11.485], [2.071, 9.876, 9.34], [7.987, 5.626, 13.544], [7.955, 7.017, 15.572], [1.944, 8.403, 15.628], [2.022, 9.92, 13.603], [4.075, 0.13, 9.375], [4.003, 1.447, 11.455], [5.989, 2.863, 11.469], [5.939, 4.136, 9.39], [4.013, 0.171, 13.547], [4.0, 1.459, 15.634], [5.91, 2.949, 15.599], [5.996, 4.21, 13.514], [3.998, 5.577, 9.439], [4.087, 6.922, 11.454], [5.989, 8.444, 11.408], [5.923, 9.832, 9.396], [4.003, 5.591, 13.483], [4.009, 6.947, 15.636], [6.021, 8.501, 15.682], [5.976, 9.869, 13.524], [0.0, 0.0, 17.668], [0.0, 1.413, 19.666], [1.998, 2.826, 19.666], [1.998, 4.238, 17.668], [0.0, 0.0, 21.664], [0.0, 1.413, 23.662], [1.998, 2.826, 23.662], [1.998, 4.238, 21.664], [0.0, 0.0, 25.66], [0.0, 1.413, 27.658], [1.998, 2.826, 27.658], [1.998, 4.238, 25.66], [0.0, 0.0, 29.656], [0.0, 1.413, 31.654], [1.998, 2.826, 31.654], [1.998, 4.238, 29.656], [0.0, 5.651, 17.668], [0.0, 7.064, 19.666], [1.998, 8.476, 19.666], [1.998, 9.889, 17.668], [0.0, 5.651, 21.664], [0.0, 7.064, 23.662], [1.998, 8.476, 23.662], [1.998, 9.889, 21.664], [0.0, 5.651, 25.66], [0.0, 7.064, 27.658], [1.998, 8.476, 27.658], [1.998, 9.889, 25.66], [0.0, 5.651, 29.656], [0.0, 7.064, 31.654], [1.998, 8.476, 31.654], [1.998, 9.889, 29.656], [3.996, 0.0, 17.668], [3.996, 1.413, 19.666], [5.994, 2.826, 19.666], [5.994, 4.238, 17.668], [3.996, 0.0, 21.664], [3.996, 1.413, 23.662], [5.994, 2.826, 23.662], [5.994, 4.238, 21.664], [3.996, 0.0, 25.66], [3.996, 1.413, 27.658], [5.994, 2.826, 27.658], [5.994, 4.238, 25.66], [3.996, 0.0, 29.656], [3.996, 1.413, 31.654], [5.994, 2.826, 31.654], [5.994, 4.238, 29.656], [3.996, 5.651, 17.668], [3.996, 7.064, 19.666], [5.994, 8.476, 19.666], [5.994, 9.889, 17.668], [3.996, 5.651, 21.664], [3.996, 7.064, 23.662], [5.994, 8.476, 23.662], [5.994, 9.889, 21.664], [3.996, 5.651, 25.66], [3.996, 7.064, 27.658], [5.994, 8.476, 27.658], [5.994, 9.889, 25.66], [3.996, 5.651, 29.656], [3.996, 7.064, 31.654], [5.994, 8.476, 31.654], [5.994, 9.889, 29.656]]}, "superlattice_after_relaxing": {"cell_A": [[7.992, 0.0, 0.0], [0.0, 11.302, 0.0], [0.0, 0.0, 32.653]], "symbols": ["Cd", "S", "Mg", "S", "Mg", "Se", "Mg", "S", "Cd", "S", "Cd", "Se", "Mg", "S", "Mg", "Se", "Mg", "S", "Mg", "S", "Mg", "S", "Mg", "S", "Mg", "S", "Mg", "S", "Mg", "Se", "Mg", "Se", "Cd", "S", "Mg", "S", "Mg", "Se", "Mg", "S", "Cd", "S", "Cd", "Se", "Mg", "S", "Mg", "Se", "Mg", "S", "Mg", "S", "Mg", "S", "Mg", "S", "Mg", "S", "Mg", "S", "Mg", "Se", "Mg", "Se", "Ga", "As", "Ga", "As", "Ga", "As", "Ga", "As", "Ga", "As", "Ga", "As", "Ga", "As", "Ga", "As", "Ga", "As", "Ga", "As", "Ga", "As", "Ga", "As", "Ga", "As", "Ga", "As", "Ga", "As", "Ga", "As", "Ga", "As", "Ga", "As", "Ga", "As", "Ga", "As", "Ga", "As", "Ga", "As", "Ga", "As", "Ga", "As", "Ga", "As", "Ga", "As", "Ga", "As", "Ga", "As", "Ga", "As", "Ga", "As", "Ga", "As", "Ga", "As"], "positions_A": [[7.909, 0.037, 1.032], [7.98, 1.38, 3.194], [2.006, 2.718, 3.137], [2.037, 4.045, 1.051], [7.968, -0.049, 5.142], [7.982, 1.363, 7.244], [2.079, 2.781, 7.273], [2.004, 4.078, 5.187], [7.988, 5.592, 0.998], [7.919, 6.809, 3.237], [2.011, 8.216, 3.14], [2.038, 9.776, 1.023], [7.979, 5.461, 5.254], [7.967, 6.876, 7.256], [1.949, 8.271, 7.266], [2.014, 9.784, 5.237], [4.082, -0.024, 1.156], [4.009, 1.326, 3.19], [5.987, 2.745, 3.131], [5.948, 4.041, 1.026], [4.021, 0.014, 5.251], [4.01, 1.305, 7.323], [5.916, 2.796, 7.273], [5.988, 4.063, 5.191], [3.994, 5.503, 1.052], [4.075, 6.762, 3.121], [5.988, 8.256, 3.065], [5.945, 9.697, 1.064], [4.008, 5.452, 5.156], [4.012, 6.815, 7.3], [6.033, 8.354, 7.319], [5.975, 9.715, 5.159], [7.931, -0.071, 9.439], [7.986, 1.373, 11.523], [2.019, 2.707, 11.44], [2.054, 4.01, 9.383], [7.974, -0.046, 13.482], [7.992, 1.336, 15.637], [2.067, 2.812, 15.559], [2.004, 4.082, 13.471], [7.987, 5.483, 9.384], [7.921, 6.826, 11.539], [2.021, 8.242, 11.469], [2.067, 9.728, 9.327], [7.985, 5.471, 13.574], [7.989, 6.875, 15.627], [1.927, 8.366, 15.663], [2.009, 9.786, 13.575], [4.077, -0.033, 9.384], [4.01, 1.293, 11.461], [5.979, 2.727, 11.459], [5.935, 3.999, 9.387], [4.019, -0.001, 13.541], [3.998, 1.317, 15.631], [5.927, 2.807, 15.587], [5.994, 4.063, 13.504], [3.999, 5.443, 9.437], [4.078, 6.774, 11.459], [5.982, 8.278, 11.361], [5.929, 9.68, 9.368], [4.009, 5.452, 13.489], [4.001, 6.904, 15.613], [6.066, 8.387, 15.606], [5.986, 9.724, 13.448], [-0.001, 0.052, 17.772], [-0.0, 1.57, 19.676], [1.997, 2.983, 19.665], [2.0, 4.33, 17.643], [-0.001, 0.148, 21.667], [-0.001, 1.566, 23.661], [1.998, 2.977, 23.675], [1.998, 4.385, 21.673], [-0.001, 0.151, 25.652], [-0.001, 1.559, 27.65], [1.995, 2.977, 27.687], [1.997, 4.386, 25.68], [-0.003, 0.155, 29.649], [-0.014, 1.573, 31.621], [2.026, 2.89, 31.63], [2.003, 4.398, 29.694], [0.001, 5.705, 17.723], [0.001, 7.233, 19.636], [2.001, 8.654, 19.674], [1.998, 9.991, 17.649], [-0.0, 5.802, 21.638], [-0.0, 7.211, 23.646], [1.998, 8.623, 23.672], [1.998, 10.04, 21.683], [-0.001, 5.8, 25.646], [0.0, 7.211, 27.645], [1.995, 8.63, 27.66], [1.996, 10.041, 25.664], [-0.004, 5.805, 29.647], [-0.01, 7.204, 31.635], [2.024, 8.523, 31.554], [2.001, 10.051, 29.656], [3.998, 0.069, 17.696], [3.997, 1.567, 19.636], [5.995, 2.983, 19.671], [5.993, 4.334, 17.655], [3.996, 0.149, 21.645], [3.996, 1.563, 23.65], [5.993, 2.978, 23.672], [5.993, 4.387, 21.674], [3.995, 0.151, 25.651], [3.994, 1.564, 27.653], [5.993, 2.972, 27.673], [5.993, 4.387, 25.673], [3.995, 0.171, 29.661], [4.002, 1.486, 31.705], [5.957, 2.907, 31.594], [5.983, 4.404, 29.667], [3.996, 5.691, 17.791], [3.995, 7.234, 19.675], [5.991, 8.651, 19.663], [5.996, 9.986, 17.629], [3.996, 5.8, 21.662], [3.996, 7.21, 23.663], [5.993, 8.624, 23.677], [5.994, 10.037, 21.679], [3.995, 5.799, 25.66], [3.993, 7.219, 27.649], [5.994, 8.626, 27.683], [5.994, 10.039, 25.678], [3.995, 5.824, 29.649], [3.995, 7.127, 31.694], [5.957, 8.553, 31.627], [5.986, 10.049, 29.69]]}, "run_times": ["r²SCAN+rVV10 relaxation of a strained layer in VASP, 2 runs (4 to 32 atoms): 31 to 2,904 s each on 16 vCPUs (AMD EPYC).", "r²SCAN and HSE06 levels of a strained layer in VASP, 2 runs (4 to 32 atoms): 118 to 1,145 s each on 16 vCPUs (AMD EPYC).", "r²SCAN levels of a strained layer, without and with spin–orbit coupling, in VASP, 2 runs (4 to 32 atoms): 30 to 725 s each on 16 vCPUs (AMD EPYC).", "r²SCAN relaxation of the superlattice in VASP (128 atoms): 2,551 s on 60 vCPUs (AMD EPYC)."]}